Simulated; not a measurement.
{"formula": "Ba2YTaO6", "space_group": "Fm-3m", "property": "relaxed structure and ground state", "method": {"name": "revPBE", "program": "dft", "in_general": "The crystal is relaxed with density functional theory in a plane-wave PAW code, using revPBE, a GGA functional, with spin. DFT starts from a learned potential's guess (PET-MAD or PET-OMat) where that lies near the starting structure, and from the starting structure too where the guess goes far. A few collinear magnetic orders are tried wherever a moment survives, and the relaxation keeps the starting symmetry unless such an order lowers it. All this is at 0 K, for perfectly ordered crystals, without zero-point energy, spin–orbit coupling, a Hubbard U or long-range dispersion forces."}, "structure": {"cell": {"a": 8.564}, "sites": [["Ba", "8c", 0.25, 0.25, 0.25], ["Y", "4a", 0, 0, 0], ["Ta", "4b", 0.5, 0.5, 0.5], ["O", "24e", 0.2643, 0, 0]], "relaxed_in": "revPBE", "starting_structure": "a calculated one from the Materials Project", "before_relaxation": {"space_group": "Fm-3m", "cell": {"a": 8.545}, "sites": [["Ba", "8c", 0.25, 0.25, 0.25], ["Y", "4a", 0, 0, 0], ["Ta", "4b", 0.5, 0.5, 0.5], ["O", "24e", 0.2644, 0, 0]]}}, "values": {"volume_Å3_per_atom": 15.7, "density_g_per_cm3": 6.77, "formation_energy_eV_per_atom": -3.011, "band_gap_eV": 3.46, "least_direct_gap_eV": 3.46, "magnetic_order": "none"}, "notes_on_the_results": {"notes": ["Relaxed Ba₂YTaO₆: space group Fm-3m, 10 atoms in the primitive cell, 15.70 Å³ per atom, 6.77 g/cm³", "Neighbours: Ba has 12 O at 3.03 Å [BaO₁₂ cuboctahedron]. Y has 6 O at 2.26 Å [YO₆ octahedron]. Ta has 6 O at 2.02 Å [TaO₆ octahedron]. O has 1 Ta at 2.02 Å, 1 Y at 2.26 Å and 4 Ba at 3.03 Å. The shortest Ba–Y distance is 3.71 Å and Ba–Ta 3.71 Å.", "Formation energy: −3.011 eV per atom, from bcc Ba (space group Im-3m), hcp Y (space group P6_3/mmc), bcc Ta (space group Im-3m) and O₂ molecules.", "Magnetism: no moments survive from a start with parallel spins.", "Band gap (revPBE): 3.46 eV, direct, at Γ."]}, "run_times": {"this_calculation": ["The learned potential PET-MAD, first guess at the structure, which DFT may not use (10 atoms): 11 s on 4 vCPUs (Intel Xeon).", "revPBE single point, 2 runs (10 atoms): 5 s (6×6×6 k-mesh) and 6 s (4×4×4 k-mesh, spin-polarised) on 4 vCPUs (Intel Xeon).", "revPBE relaxation (10 atoms, 4×4×4 k-mesh, 5 steps): 7 s on 4 vCPUs (Intel Xeon).", "revPBE single point with band energies, 2 runs (10 atoms, 4×4×4 k-mesh): 4 s (bands at 2 k-points) and 6 s (bands at 32 k-points) on 4 vCPUs (Intel Xeon).", "Together these used 2.6 vCPU-minutes."]}}